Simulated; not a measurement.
{"material": "amorphous SiO₂/largely crystalline HfO₂ with an oxide layer of 50% Ce and 50% Gd, at 10.9×10¹⁴ cations/cm²", "family": "thinner and thicker dipole layers between amorphous silica and largely crystalline hafnia", "design": {"dopant": "Ce", "codopant": "Gd", "share": 50, "cations": 12}, "added_cations_1e14_per_cm2": {"Ce": 5.44, "Gd": 5.44}, "method": "Learned potentials made this structure. NEP89 quenched the two films, and PET-MAD relaxed them, and then, with every mass set to 25 u, melted the middle of the stack at 5000 K, held it at 3200 K for 4.5 ps, cooled it to 1400 K in 9 ps and then to 100 K, and relaxed it. r²SCAN in VASP at 420 eV (PAW, Γ point, dipole correction) then relaxed it for up to 12 steps, towards 0.12 eV/Å. Atoms tagged 0 stayed where the potentials put them, and those tagged 2 moved as one body. A threshold shift is the vacuum step of a blank, which is the same stack with a layer of HfO₂, less this stack's. The learned potential is poor for open 4f shells, so it melted Y in place of Gd, and only the DFT relaxation tells the two apart. There Gd is trivalent, with its 4f electrons held in the core, so their levels are left out of the gap. Our DFT code has no PAW file of Eu, Gd or Yb with 4f in the core, so VASP calculated these cells. The undoped ones are our DFT code's. The blank's layer has as many cations as this one. What HSE06 adds to the blank is taken from a blank with eight. No cell was tested for whether bonds still join the silica to the hafnia.", "check_against_measurements": "At this dose the method failed its check. With La, Al and Y, mean shifts from the blank were 0.37 V off, where predicting no shift gives 0.29, though the three came out in the measured order. From the stack with no layer, which wasn't the check's zero, they were 0.20 V off. The measured values were interpolated or scaled from other doses, and the other elements and quantities are unchecked at this one. No measured shift was compared for Ce. Measured with Gd alone, in other stacks: about −0.35 V from a cap of unknown dose, though +0.11 V without the gate's silicon overlayer (Caraveo-Frescas et al., Applied Physics Letters, 2012).", "limits": "There is no silicon channel, gate metal or fixed charge, and the layer was put at the interface by hand. The potentials have no explicit long-range electrostatics. PET-MAD's energies favour large dipoles more than r²SCAN's do, so it probably exaggerates differences between layers. The slab's free faces can set its gap. The melt's height is fixed by an assumed volume for each oxide, which the added thickness mostly repeats.", "note": "This is one small glass. Its step scatters from glass to glass by 0.6 to 1.2 V, depending on the layer, so only the mean of many is a prediction. A state's shares are of its weight inside VASP's PAW spheres, and another division would give other shares.", "zero_of_the_shifts": "The blank only adds HfO₂ to HfO₂, which should shift nothing, yet its vacuum step lies 0.41 ± 0.05 V from that of the stack with no layer, for an unknown cause. So the zero of these shifts is unsure by about that much, and those from the blank were mostly more negative than the measured ones.", "threshold_shift_of_all_cells_V": {"mean": -0.702, "standard_error": 0.07, "cells": 125, "mean_from_the_stack_with_no_layer": -0.285}, "r2SCAN": {"vacuum_step_hafnia_less_silica_eV": -1.472, "slab_gap_eV": 1.486, "highest_filled_state_shares": {"O": 0.88, "Si": 0.0, "Hf": 0.03, "Gd": 0.02, "Ce": 0.07}, "lowest_empty_state_shares": {"O": 0.01, "Si": 0.0, "Hf": 0.0, "Gd": 0.0, "Ce": 0.98}, "threshold_shift_V": -0.398, "largest_force_left_eV_per_angstrom": 1.534, "dopants": {"Ce": {"effective_coordination_number": 5.34, "oxygen_bond_angstrom": 2.23, "share_of_its_oxygens_on_Si": 0.3, "share_of_its_oxygens_on_Hf": 0.52}, "Gd": {"effective_coordination_number": 5.26, "oxygen_bond_angstrom": 2.315, "share_of_its_oxygens_on_Si": 0.36, "share_of_its_oxygens_on_Hf": 0.5}}, "Si_O_Si_bridges": 42, "oxygens_on_one_Si": 12, "O_O_bonds": 0}, "structure_from_the_learned_potentials": {"cell_angstrom": [10.5, 10.5, 31.0], "elements": "O Si Si O Si Si O O O O O O O O Si Si O Si O O Si O Si O O O O O O O O O Si Si Si Si O Si O O O O O O O O O Si Si Si O O Si O Si Si Si O O Si O Si O O O O O O O O Si O O O O Hf O Hf Hf O O Hf O O Hf O O O O O O O O O Hf O O O O Hf Hf O Hf Hf Hf O O Hf O Hf O O Hf Hf Hf O Hf O Hf Hf O Hf O O O O O O O O O O O O Hf O O Hf O O Hf Hf O O O O O Gd Gd O Ce Gd O O O O O O O O Ce O O Gd Ce Gd O Ce O O Ce Ce O O O O Gd", "tags": "001111010100100111101010100001111000001110011111100001000101111000001001212112212111211222221112121212211222212222211212111111122121111222211212111111111111111111111111111111111", "positions_angstrom": [[3.792, 8.636, 7.876], [7.759, 6.128, 6.143], [9.575, 1.154, 9.617], [5.57, 9.15, 12.44], [10.431, 8.788, 9.143], [1.991, 9.508, 11.412], [2.529, 9.743, 5.947], [4.096, 5.162, 10.036], [0.84, 8.974, 7.75], [9.655, 7.354, 9.235], [9.82, 1.981, 8.278], [0.315, 0.647, 6.258], [0.83, 8.822, 10.507], [5.934, 2.507, 5.852], [5.158, 8.145, 8.617], [6.652, 10.332, 12.012], [4.595, 0.463, 17.952], [3.167, 1.062, 9.333], [6.438, 0.914, 13.215], [5.305, 6.587, 8.235], [0.409, 1.448, 12.274], [7.894, 6.068, 7.754], [3.573, 5.542, 11.498], [7.062, 10.428, 5.807], [6.309, 3.053, 9.956], [6.581, 5.103, 5.695], [7.075, 1.338, 8.004], [5.059, 8.904, 5.569], [7.426, 7.683, 5.734], [5.09, 8.215, 10.193], [2.616, 8.548, 12.525], [6.258, 0.469, 10.527], [7.8, 3.538, 10.505], [0.003, 4.905, 6.282], [1.467, 10.311, 7.031], [2.9, 5.617, 6.076], [6.392, 8.9, 7.874], [5.436, 4.038, 6.16], [3.716, 4.061, 12.209], [2.058, 5.981, 11.583], [8.495, 2.062, 10.4], [0.161, 3.307, 6.128], [8.515, 2.015, 5.956], [4.612, 6.552, 12.213], [1.376, 0.14, 12.541], [0.29, 1.234, 10.669], [2.898, 2.378, 10.267], [6.208, 0.487, 17.655], [6.093, 1.539, 9.297], [7.073, 1.446, 6.386], [10.377, 5.223, 7.88], [4.625, 1.343, 8.584], [3.629, 8.592, 6.24], [8.638, 4.755, 9.814], [6.535, 8.962, 6.235], [9.963, 1.967, 6.658], [4.356, 5.309, 8.5], [3.819, 1.632, 12.692], [9.2, 5.596, 5.561], [2.916, 2.675, 11.867], [2.994, 10.3, 10.376], [5.639, 7.701, 11.651], [9.405, 10.071, 9.235], [1.372, 5.433, 5.608], [4.016, 4.548, 5.489], [2.956, 5.472, 7.701], [5.168, 4.098, 7.775], [2.117, 0.875, 8.105], [9.692, 1.664, 13.268], [3.246, 7.139, 5.668], [9.157, 5.873, 8.733], [8.17, 9.836, 12.189], [4.487, 7.556, 25.511], [1.154, 1.412, 21.369], [0.99, 10.37, 25.466], [0.344, 8.666, 15.954], [10.402, 3.879, 15.536], [0.989, 3.75, 23.976], [4.49, 9.002, 23.989], [2.759, 9.539, 19.692], [6.242, 5.165, 23.495], [1.011, 8.334, 19.853], [7.655, 5.373, 15.964], [2.953, 3.9, 19.936], [4.489, 3.749, 23.979], [4.348, 1.302, 20.884], [2.066, 5.524, 14.698], [6.241, 10.415, 23.505], [0.988, 5.116, 25.451], [7.987, 10.369, 25.466], [7.991, 5.116, 25.452], [2.74, 5.164, 23.496], [6.094, 3.7, 19.806], [1.018, 9.309, 21.766], [2.951, 5.282, 21.332], [7.987, 2.312, 25.507], [8.107, 6.872, 18.463], [7.987, 7.556, 25.51], [2.36, 6.847, 20.183], [6.238, 6.412, 25.081], [9.558, 5.318, 21.414], [4.487, 2.31, 25.51], [0.989, 9.003, 23.992], [8.056, 2.73, 19.791], [8.218, 7.99, 20.13], [2.74, 2.635, 23.694], [9.739, 7.889, 23.7], [7.989, 9.003, 23.99], [9.738, 10.416, 23.51], [6.179, 4.987, 21.364], [6.238, 7.889, 23.698], [2.738, 10.416, 23.507], [9.738, 6.41, 25.082], [9.737, 1.168, 25.09], [2.739, 6.411, 25.081], [6.365, 8.814, 19.912], [9.832, 0.316, 21.293], [0.989, 2.312, 25.506], [0.973, 3.019, 19.741], [6.238, 1.164, 25.088], [9.594, 4.247, 19.74], [2.768, 0.14, 21.395], [0.973, 4.342, 21.637], [4.49, 4.017, 21.984], [10.121, 6.962, 20.477], [9.848, 1.711, 19.659], [8.01, 3.894, 21.779], [9.738, 2.637, 23.696], [4.493, 10.368, 25.463], [8.102, 9.237, 21.886], [4.49, 5.115, 25.452], [6.529, 1.375, 16.331], [4.394, 9.3, 21.871], [9.681, 9.444, 19.828], [4.261, 2.528, 19.186], [9.74, 5.164, 23.494], [6.237, 2.636, 23.695], [7.988, 3.751, 23.977], [2.74, 7.89, 23.699], [4.766, 6.298, 20.895], [1.383, 6.69, 13.345], [2.739, 1.166, 25.089], [2.332, 1.755, 18.859], [0.989, 7.556, 25.51], [7.624, 3.911, 12.063], [0.213, 8.23, 13.956], [8.097, 3.409, 17.818], [8.669, 7.856, 13.008], [3.037, 0.019, 14.118], [2.537, 1.512, 15.64], [7.034, 7.559, 16.65], [8.12, 0.447, 14.851], [7.697, 8.609, 14.792], [9.934, 6.912, 16.431], [4.965, 3.813, 14.782], [6.987, 9.626, 17.357], [1.023, 4.018, 17.932], [2.298, 9.243, 15.646], [5.209, 7.267, 17.584], [8.018, 1.307, 21.361], [9.333, 3.996, 13.842], [7.108, 7.118, 11.7], [1.06, 8.764, 17.917], [2.32, 3.686, 16.06], [6.235, 0.027, 21.237], [2.465, 0.075, 17.468], [1.388, 2.77, 12.453], [9.585, 5.116, 17.388], [4.3, 3.435, 17.406], [10.012, 5.894, 13.024], [5.797, 3.007, 13.157], [6.367, 3.692, 16.508], [6.694, 1.257, 19.036], [7.554, 2.944, 14.6], [7.734, 6.389, 21.297], [9.845, 10.302, 15.922], [4.397, 7.906, 19.509]]}, "structure_after_r2SCAN": {"cell_angstrom": [10.5, 10.5, 31.0], "elements": "O Si Si O Si Si O O O O O O O O Si Si O Si O O Si O Si O O O O O O O O O Si Si Si Si O Si O O O O O O O O O Si Si Si O O Si O Si Si Si O O Si O Si O O O O O O O O Si O O O O Hf O Hf Hf O O Hf O O Hf O O O O O O O O O Hf O O O O Hf Hf O Hf Hf Hf O O Hf O Hf O O Hf Hf Hf O Hf O Hf Hf O Hf O O O O O O O O O O O O Hf O O Hf O O Hf Hf O O O O O Gd Gd O Ce Gd O O O O O O O O Ce O O Gd Ce Gd O Ce O O Ce Ce O O O O Gd", "tags": "001111010100100111101010100001111000001110011111100001000101111000001001212112212111211222221112121212211222212222211212111111122121111222211212111111111111111111111111111111111", "positions_angstrom": [[3.792, 8.636, 7.876], [7.759, 6.128, 6.143], [9.609, 1.155, 9.63], [5.636, 9.223, 12.452], [10.452, 8.789, 9.148], [2.075, 9.533, 11.366], [2.529, 9.743, 5.947], [4.175, 5.157, 10.044], [0.84, 8.974, 7.75], [9.672, 7.354, 9.244], [9.82, 1.981, 8.278], [0.315, 0.647, 6.258], [0.864, 8.844, 10.519], [5.934, 2.507, 5.852], [5.158, 8.145, 8.617], [6.726, 10.427, 11.991], [5.087, 0.096, 17.74], [3.174, 1.101, 9.309], [6.512, 0.947, 13.256], [5.305, 6.587, 8.235], [0.563, 1.45, 12.253], [7.894, 6.068, 7.754], [3.669, 5.593, 11.493], [7.062, 10.428, 5.807], [6.342, 3.086, 9.905], [6.581, 5.103, 5.695], [7.075, 1.338, 8.004], [5.059, 8.904, 5.569], [7.426, 7.683, 5.734], [5.171, 8.246, 10.198], [2.803, 8.564, 12.408], [6.231, 0.553, 10.548], [7.818, 3.54, 10.475], [0.003, 4.905, 6.282], [1.467, 10.311, 7.031], [2.9, 5.617, 6.076], [6.392, 8.9, 7.874], [5.436, 4.038, 6.16], [3.796, 4.126, 12.23], [2.158, 6.044, 11.507], [8.54, 2.078, 10.417], [0.161, 3.307, 6.128], [8.515, 2.015, 5.956], [4.718, 6.591, 12.207], [1.587, 0.188, 12.51], [0.354, 1.22, 10.656], [2.924, 2.444, 10.211], [6.557, 0.662, 17.534], [6.089, 1.568, 9.281], [7.073, 1.446, 6.386], [10.377, 5.223, 7.88], [4.625, 1.343, 8.584], [3.629, 8.592, 6.24], [8.664, 4.761, 9.816], [6.535, 8.962, 6.235], [9.963, 1.967, 6.658], [4.356, 5.309, 8.5], [3.995, 1.719, 12.541], [9.2, 5.596, 5.561], [3.02, 2.751, 11.802], [3.057, 10.327, 10.327], [5.73, 7.754, 11.656], [9.434, 10.076, 9.233], [1.372, 5.433, 5.608], [4.016, 4.548, 5.489], [2.956, 5.472, 7.701], [5.168, 4.098, 7.775], [2.117, 0.875, 8.105], [9.82, 1.687, 13.209], [3.246, 7.139, 5.668], [9.157, 5.873, 8.733], [8.24, 9.937, 11.966], [4.943, 8.046, 25.266], [1.547, 1.868, 21.215], [1.445, 10.86, 25.221], [0.746, 8.938, 15.818], [10.552, 4.073, 15.317], [1.445, 4.241, 23.731], [4.945, 9.492, 23.744], [3.114, 10.0, 19.522], [6.697, 5.656, 23.25], [1.446, 8.771, 19.687], [7.96, 5.638, 15.934], [3.256, 4.535, 19.702], [4.944, 4.24, 23.733], [4.814, 1.786, 20.776], [2.377, 5.751, 14.616], [6.696, 10.906, 23.26], [1.444, 5.606, 25.206], [8.442, 10.86, 25.22], [8.447, 5.607, 25.206], [3.195, 5.654, 23.25], [6.614, 4.202, 19.567], [1.453, 9.778, 21.581], [3.403, 5.833, 21.154], [8.442, 2.802, 25.262], [8.584, 7.182, 18.366], [8.442, 8.047, 25.265], [2.811, 7.33, 20.012], [6.693, 6.902, 24.836], [10.026, 5.71, 21.173], [4.942, 2.8, 25.264], [1.445, 9.494, 23.746], [8.511, 3.095, 19.587], [8.708, 8.386, 19.947], [3.195, 3.126, 23.449], [10.195, 8.379, 23.454], [8.444, 9.493, 23.745], [10.193, 10.906, 23.264], [6.664, 5.497, 21.154], [6.693, 8.379, 23.453], [3.194, 10.907, 23.262], [10.194, 6.901, 24.836], [10.193, 1.659, 24.845], [3.194, 6.902, 24.836], [6.86, 9.191, 19.684], [10.261, 0.72, 21.091], [1.444, 2.802, 25.261], [1.42, 3.384, 19.563], [6.694, 1.655, 24.843], [10.044, 4.608, 19.516], [3.183, 0.645, 21.158], [1.412, 4.776, 21.468], [4.941, 4.43, 21.67], [10.594, 7.369, 20.31], [10.297, 2.089, 19.451], [8.454, 4.322, 21.554], [10.193, 3.127, 23.451], [4.948, 10.858, 25.218], [8.571, 9.676, 21.663], [4.945, 5.606, 25.206], [6.634, 1.617, 16.222], [4.815, 9.77, 21.619], [10.137, 9.856, 19.63], [4.709, 3.236, 19.349], [10.195, 5.654, 23.249], [6.692, 3.127, 23.45], [8.443, 4.241, 23.732], [3.195, 8.38, 23.454], [5.22, 6.78, 20.744], [1.552, 6.812, 13.269], [3.194, 1.657, 24.844], [2.927, 2.141, 18.895], [1.444, 8.046, 25.265], [7.639, 3.939, 12.028], [0.477, 8.403, 13.855], [8.564, 3.572, 17.616], [8.893, 8.033, 12.883], [3.609, -0.066, 13.889], [3.158, 1.687, 15.429], [7.467, 7.814, 16.586], [8.382, 0.589, 14.94], [7.96, 8.861, 14.656], [10.253, 7.234, 16.288], [5.146, 4.115, 14.807], [7.64, 10.039, 17.14], [1.44, 4.186, 17.685], [2.699, 9.431, 15.495], [5.631, 7.411, 17.394], [8.443, 1.706, 21.102], [9.52, 4.05, 13.622], [7.204, 7.191, 11.745], [1.498, 9.084, 17.744], [2.919, 3.873, 15.864], [6.651, 0.41, 21.001], [2.95, 0.42, 17.31], [1.495, 2.814, 12.397], [10.019, 5.336, 17.147], [4.712, 3.732, 17.45], [10.192, 6.01, 12.972], [5.888, 3.078, 13.237], [6.718, 3.933, 16.5], [6.934, 1.608, 18.858], [7.702, 3.175, 14.528], [8.217, 6.823, 21.14], [10.305, 10.585, 15.763], [4.823, 8.381, 19.198]]}, "run_times": ["melt and quench of 2 cells with the learned potential PET-MAD, 64 runs (177 atoms): 2,506 to 5,642 s each on 4 vCPUs (AMD EPYC, Intel Xeon).", "r²SCAN relaxation in VASP, 128 runs (177 atoms): 2,319 to 20,330 s each on 16 vCPUs (AMD EPYC, Intel Xeon).", "HSE06 single point in VASP, 4 runs (177 atoms): 1,984 to 5,320 s each on 16 vCPUs (AMD EPYC)."]}